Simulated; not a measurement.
{"material": "A free film of polar orthorhombic (Pca2₁) ZrO2 with (110) faces, 7 layers of cations thick, at its crystal's own lattice, bare", "series": ["A free film of polar orthorhombic (Pca2₁) ZrO2 with (110) faces, at its crystal's own lattice, bare. What changes is the thickness.", "A free film of a compound in the phase polar orthorhombic (Pca2₁) with (110) faces, 7 layers of cations thick, at its crystal's own lattice, bare. What changes is the compound.", "A free film of ZrO2 with faces that come from the fluorite cube's {110}, 7 layers of cations thick, at its crystal's own lattice, bare. What changes is the phase and its face."], "method": "Plane-wave PAW DFT in VASP 6.6.1, with static nuclei and a 600 eV cutoff, on a neutral periodic film of Zr14O28 with 14 Å of vacuum and a dipole correction. It was cut from the crystal's r²SCAN+rVV10 structure (indexed on a cell of 5.273, 5.062 and 5.085 Å at 90.0°, 90.0° and 90.0°), with a face of 5.085 × 7.310 Å at 90.0°. Energies are on a 2×1 k-mesh that is shifted off Γ. Levels are on a 2×2 one with Γ, which can miss a band's edge, and so are HSE06's energies, as differences from r²SCAN+rVV10's. One-shot HSE06 is HSE06's energy and levels on r²SCAN+rVV10's orbitals, without self-consistency. There is no vibrational energy, substrate or electrode. The learned potential PET-MAD, with an electrostatic term of ours, relaxed 474 arrangements of a face on 1 cut between the layers of cations, with the inside held, and then 18 whole films. It also relaxed 1 start made from the forms that like films take at another thickness or strain, in a smaller cell or in a like compound. With steps from PET-MAD, r²SCAN+rVV10 relaxed 1 structure. No larger cell was searched, and no other phase unless this film or a like one fell into it. Every atom was free, with no symmetry. The other functionals' values are single points on that structure and on its crystal's. By our own marks, a film keeps its phase if at most a twentieth of its middle layers' bonds break, as few are new, and as vectors they lie within 0.35 Å of the crystal's on average. A bond that moves by over 1.2 Å counts as broken.", "known_errors": ["r²SCAN+rVV10's bare surface energies, as means over Wulff shapes, against 17 measured on oxides, nearly all by calorimetry on powders: 28% off on average (our mark is 25%), and 7 are too large in size; the changes between them are 79% off (mark 50%), and 37 of 49 go the right way. This missed our marks. The measurements disagree too: monoclinic ZrO2 has 3.45 J/m² by its heat of solution (Radha et al., 2009), and 1.93 by that of adsorbing water (Drazin and Castro, 2015).", "r²SCAN+rVV10's shifts of the outer atoms, against 18 from diffraction on TiO2, Al2O3, MgO and ZnO: 64% off on average (our mark is 40%), and 12 are too large in size; 16 of 18 have the right sign. This missed our marks.", "The crystals' ionisation energies in HSE06, one-shot or self-consistent, against 9 from photoemission on oxides and GaN: 7% off on average (our mark is 10%), and 3 are too large in size; the changes between them are 71% off (mark 50%), and 24 of 27 go the right way. This missed our marks.", "A search with twice the effort, from another seed, found a lower form, by over 0.02 J/m², in 0 of 40 bare films that keep their phase. The largest gain was 0.00 J/m², or 0% of their mean surface energy.", "The records give the forms so found, but a film with no such start may have missed as much.", "In PBEsol, Quantum ESPRESSO's energies for each area differ from VASP's by 1.1% on average, in 82 of our bare films.", "On average over the 319 of our bare ZrO2 films that had both, one-shot HSE06 differs from self-consistent HSE06 by 0.2% in the energy for each area, +0.05 eV (+0.6%) in the ionisation energy and +0.12 eV (+2.4%) in the gap."], "thickness_at_the_crystal's_density_nm": 1.28, "r²SCAN+rVV10_phase": "Of the 67 bonds that its middle has as cut, it has broken 0, and it has made 0 new. As vectors they lie 0.08 Å from the crystal's. The coordination there is 6.8. So it keeps its phase.", "energies": {"about": "The film's energy over that of its crystal, for the area of its two faces, so it's their mean.", "surface_energy_J_per_m2": {"r²SCAN+rVV10": 1.959, "r²SCAN": 1.723, "PBEsol": 1.616, "LDA": 1.843, "one-shot HSE06": 1.611, "HSE06": 1.609, "spread_as_percent_of_the_main_value": 18}, "the_compound's_usual_phase": "monoclinic (P2₁/c)", "the_film's_energy_over_that_phase's_crystal_meV_per_cation": {"r²SCAN+rVV10": 683.8, "r²SCAN": 620.8, "PBEsol": 587.9, "LDA": 650.8, "one-shot HSE06": 596.3, "HSE06": 596.0}, "its_own_crystal's_part_of_that_meV_per_cation": {"r²SCAN+rVV10": 34.8, "r²SCAN": 50.0, "PBEsol": 52.3, "LDA": 40.1, "one-shot HSE06": 62.4, "HSE06": 62.7}}, "r²SCAN+rVV10_stress": {"about": "The film's stress beyond its crystal's, as the mean of its two faces. It's positive where a face would shrink, and x is along the cell's first axis.", "surface_stress_N_per_m": {"xx": -1.7, "yy": 3.36, "xy": 0.75}}, "r²SCAN+rVV10_polarisation": {"cations'_mean_shift_against_the_anions_along_x_y_and_the_normal_A": {"in_the_crystal": [-0.289, 0.0, 0.0], "in_the_film's_middle": [-0.285, 0.0, -0.001]}, "about_that_shift": "The film's is the crystal's, plus the mean change in each middle cation's offset from the centre of the 8 anions that are its nearest in the unstrained crystal. ", "that_shift_in_the_middle_along_the_crystal's_as_percent_of_it": 99}, "levels_eV": {"the_top's_vacuum_over_the_bottom's": {"r²SCAN+rVV10": 0.15, "r²SCAN": 0.16, "PBEsol": 0.15, "LDA": 0.14, "HSE06": 0.15}, "about_the_edges": "Against the vacuum beside each face. The film's own edges are its last filled and first empty levels, wherever in the film they lie. The crystal's edges are those of the bulk, placed by the mean potential at the middle layers' cations, so they leave out surface states and confinement.", "the_film's_own_edges": {"r²SCAN+rVV10": {"top": {"ionisation_energy": 5.54, "electron_affinity": 1.98}, "bottom": {"ionisation_energy": 5.39, "electron_affinity": 1.84}, "gap": 3.55}, "one-shot HSE06": {"top": {"ionisation_energy": 6.3, "electron_affinity": 1.54}, "bottom": {"ionisation_energy": 6.16, "electron_affinity": 1.39}, "gap": 4.76}, "HSE06": {"top": {"ionisation_energy": 6.23, "electron_affinity": 1.58}, "bottom": {"ionisation_energy": 6.08, "electron_affinity": 1.43}, "gap": 4.65}}, "the_crystal's_edges": {"r²SCAN+rVV10": {"top": {"ionisation_energy": 6.25, "electron_affinity": 1.87}, "bottom": {"ionisation_energy": 6.11, "electron_affinity": 1.72}, "gap": 4.38}, "one-shot HSE06": {"top": {"ionisation_energy": 7.0, "electron_affinity": 1.39}, "bottom": {"ionisation_energy": 6.85, "electron_affinity": 1.24}, "gap": 5.61}, "HSE06": {"top": {"ionisation_energy": 6.93, "electron_affinity": 1.43}, "bottom": {"ionisation_energy": 6.78, "electron_affinity": 1.28}, "gap": 5.5}}}, "r²SCAN+rVV10_structure": {"about": "Coordinations are Hoppe's effective ones, with their weighted bond lengths. An anion's charge is Bader's, with its hydrogens'. A face's anions are those down to 1.2 Å under its outer layer of cations.", "space_group_within_0.05_A": "P1", "its_cut_leaves_two_like_faces": false, "the_crystal": {"coordination": 6.8, "bond_A": 2.148, "bader_charge_e": 2.68, "anions": ["4 O on 3 cations at 2.12 Å, -1.33 e", "4 O on 4 cations at 2.19 Å, -1.35 e"]}, "layers_of_cations_from_the_top": {"coordination": [4.4, 6.6, 6.7, 6.7, 6.8, 6.6, 5.2], "bond_A": [2.043, 2.148, 2.147, 2.148, 2.144, 2.143, 2.075], "bader_charge_e": [2.59, 2.66, 2.68, 2.68, 2.68, 2.67, 2.59]}, "spacings_between_them_A": [1.827, 1.69, 2.04, 1.554, 2.194, 1.335], "their_changes_from_the_crystal's_percent": [-10.9, 5.6, -0.5, -2.9, 7.0, -16.6], "each_face's_anions_and_any_foreign_ones_inside": {"top": ["3 O on 2 cations at 2.03 Å, -1.28 e", "1 O on 3 cations at 2.15 Å, -1.33 e"], "bottom": ["1 O on 2 cations at 2.01 Å, -1.26 e", "4 O on 3 cations at 2.12 Å, -1.32 e"]}, "cell_A": [[5.085, 0.0, 0.0], [0.0, 7.31, 0.0], [0.0, 0.0, 25.9]], "fractional_positions": {"O": "0.1913 0.8132 0.7302; 0.9922 0.2818 0.6966; 0.4795 0.2888 0.6962; 0.6305 0.6562 0.6897; 0.5002 0.9978 0.6385; 0.1232 0.6173 0.6349; 0.9942 0.9889 0.6323; 0.6177 0.4842 0.6002; 0.1185 0.2828 0.5879; 0.4956 0.7805 0.5551; 0.6093 0.1574 0.5528; 0.9976 0.7619 0.5505; 0.4988 0.4830 0.4955; 0.1076 0.0898 0.4952; 0.9989 0.4630 0.4917; 0.6063 0.9660 0.4620; 0.1070 0.7595 0.4438; 0.4956 0.2585 0.4149; 0.6053 0.6398 0.4104; 0.9965 0.2432 0.4089; 0.4916 0.9621 0.3558; 0.0953 0.5574 0.3553; 0.9957 0.9508 0.3509; 0.5949 0.4486 0.3220; 0.0753 0.2423 0.2908; 0.4891 0.7370 0.2776; 0.5681 0.1205 0.2712; 0.0068 0.7208 0.2698", "Zr": "0.2772 0.5559 0.7012; 0.2322 0.0585 0.6950; 0.7435 0.2469 0.6336; 0.7442 0.7533 0.6215; 0.2502 0.0151 0.5649; 0.2489 0.5250 0.5596; 0.7470 0.7195 0.4854; 0.7432 0.2335 0.4816; 0.2498 0.4865 0.4264; 0.2409 0.0107 0.4206; 0.7416 0.1970 0.3394; 0.7455 0.7197 0.3381; 0.2600 0.9668 0.2879; 0.2407 0.5040 0.2866"}}, "run_times": ["a crystal's r²SCAN+rVV10 relaxation in VASP, with steps from PET-MAD, 2 runs (12 atoms): 274 to 1,361 s each on 16 vCPUs (AMD EPYC).", "a search of the faces with the learned potential PET-MAD, 2 runs (42 atoms): 207 to 377 s each on 16 vCPUs (Intel Xeon).", "a film's r²SCAN+rVV10 relaxation in VASP, with steps from PET-MAD (42 atoms): 364 s on 16 vCPUs (AMD EPYC).", "relaxations with the learned potential PET-MAD (42 atoms): 68 s on 8 vCPUs (AMD EPYC).", "a film's single points in VASP, in r²SCAN+rVV10, r²SCAN, PBEsol and the LDA, with Bader's charges by critic2 (42 atoms): 515 s on 16 vCPUs (AMD EPYC).", "a film's one-shot HSE06 single point in VASP, after one in r²SCAN+rVV10 (42 atoms): 549 s on 16 vCPUs (AMD EPYC).", "a film's HSE06 single point in VASP, after one in r²SCAN+rVV10 (42 atoms): 3,086 s on 32 vCPUs (Intel Xeon).", "a crystal's single points in VASP, in r²SCAN+rVV10, r²SCAN, PBEsol and the LDA, with Bader's charges by critic2 (12 atoms): 159 s on 8 vCPUs (AMD EPYC).", "a crystal's one-shot HSE06 single point in VASP, after one in r²SCAN+rVV10, 3 runs (12 atoms): 171 to 278 s each on 8 vCPUs (AMD EPYC).", "a crystal's HSE06 single point in VASP, after one in r²SCAN+rVV10, 3 runs (12 atoms): 888 to 1,197 s each on 32 vCPUs (AMD EPYC).", "a crystal's single points in VASP, in r²SCAN+rVV10, r²SCAN, PBEsol and the LDA, with Bader's charges by critic2, 2 runs (12 atoms): 179 to 240 s each on 16 vCPUs (AMD EPYC)."]}